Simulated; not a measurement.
{"formula": "Mg8In3Ga2", "space_group": "Cmmm", "property": "relaxed structure and formation energy", "method": {"name": "r²SCAN", "program": "dft", "known_error": "On alloys and other crystals with few anions or none in our tests, it missed measured formation enthalpies by 0.05 eV per atom and volumes by 1.5% on average. Its competing phases and elements may have used any of our builds. Put on one zero, their energies agreed within 0.13 meV per atom in nine of ten, but about one magnetic run in fifty ended in another state."}, "notes": ["A learned potential took the relaxation's first steps, and DFT finished it. No distortion of lower symmetry was looked for, except any that an order of spins or orbitals brings, so the crystal may be unstable against one.", "The hull is built from a list of measured and predicted phases of these elements, in the same method. Most of those were relaxed by a learned potential and then loosely by DFT, which in a few left the potential's cell as it was.", "The states at the Fermi level are averaged over about 0.1 eV.", "A label such as Mg1 counts that element's sites, in the structure's order.", "The formation energy is relative to hcp Mg, tetragonal In and α-Ga.", "Our list of phases has no other structure of this formula, so none was compared."], "structure": {"cell": {"a": 9.274, "b": 14.236, "c": 4.58}, "sites": [["Mg", "4i", 0, 0.1269, 0], ["Mg", "4i", 0, 0.3467, 0], ["Mg", "8q", 0.2505, 0.1419, 0.5], ["In", "2c", 0.5, 0, 0.5], ["In", "4g", 0.2568, 0, 0], ["Ga", "4j", 0, 0.241, 0.5]], "relaxed_in": "r²SCAN", "before_relaxation": {"source": "a calculated one from the Alexandria database", "space_group": "Cmmm", "cell": {"a": 9.368, "b": 14.327, "c": 4.626}, "sites": [["Mg", "4i", 0, 0.1278, 0], ["Mg", "4i", 0, 0.349, 0], ["Mg", "8q", 0.2487, 0.1412, 0.5], ["In", "2c", 0.5, 0, 0.5], ["In", "4g", 0.2532, 0, 0], ["Ga", "4j", 0, 0.2435, 0.5]]}}, "values": {"formation_energy_eV_per_atom": -0.105, "energy_above_hull_meV_per_atom": 43, "cohesive_energy_eV_per_atom": 2.15, "band_gap_eV": 0.0, "states_at_fermi_level_per_eV_per_atom": 0.28, "unenhanced_sommerfeld_coefficient_mJ_per_K2_per_mol_of_atoms": 0.67, "density_g_per_cm3": 3.73, "volume_Å3_per_atom": 23.26, "magnetic_order": "none", "dimensions_of_bonding": 3, "is_polar": false, "nearest_neighbours_Å": {"Mg–Ga": 2.72, "Mg–In": 2.99}, "neighbours": {"Mg1": "2 Ga at 2.81 Å, 2 In at 2.99 Å and 6 Mg (1 at 3.13, 4 at 3.27 and 1 at 3.61 Å)", "Mg2": "2 Ga at 2.74 Å (113° apart), 5 Mg (1 at 3.13 and 4 at 3.26 Å) and 4 In (2 at 3.14 and 2 at 3.16 Å)", "Mg3": "2 Ga at 2.72 and 2.85 Å, 3 In (2 at 3.05 and 1 at 3.07 Å) and 5 Mg (1 at 3.08, 2 at 3.26 and 2 at 3.27 Å)", "In1": "8 Mg (4 at 3.07 and 4 at 3.16 Å) and 4 In at 3.21 Å", "In2": "8 Mg (2 at 2.99, 4 at 3.05 and 2 at 3.14 Å) and 2 In at 3.21 Å", "Ga": "8 Mg at 2.72 to 2.85 Å [cube]"}, "shortest_distances_of_other_pairs_Å": {"In–Ga": 3.69}, "lowest_mixture_of_other_formulas": [{"formula": "Mg6In2Ga", "space_group": "P-62m", "share_of_atoms": 0.692, "formation_energy_eV_per_atom": -0.145, "structure_is_from": "Alexandria"}, {"formula": "MgGa", "space_group": "Cmcm", "share_of_atoms": 0.154, "formation_energy_eV_per_atom": -0.173, "structure_is_by_analogy": true}, {"formula": "MgIn", "space_group": "P4/mmm", "share_of_atoms": 0.154, "formation_energy_eV_per_atom": -0.136, "structure_is_from": "the Materials Project"}], "energy_above_that_mixture_meV_per_atom": 43}, "notes_on_the_results": {"notes": ["No lower state came from starting with parallel or opposed spins."]}, "run_times": {"relaxation_and_ground_state": ["The learned potential PET-MAD, first guess at the structure, which DFT may not use (13 atoms): 15 s on 4 vCPUs (AMD EPYC).", "r²SCAN single point, 7 runs (13 atoms): from 11 s (120 k-points, light settings) to 33 s (120 k-points, spin-polarised, light settings) on 4 vCPUs (AMD EPYC), summing to 2.4 min.", "r²SCAN single point, 5 runs: from 10 s (13 atoms, 288 k-points) to 23 s (26 atoms, 64 k-points, spin-polarised, light settings) on 16 vCPUs (AMD EPYC), summing to 84 s.", "r²SCAN relaxation, 2 runs (13 atoms, 5 steps): 9 s (120 k-points) and 25 s (288 k-points) on 16 vCPUs (AMD EPYC).", "r²SCAN single point with band energies (13 atoms, 144 k-points, bands at 137 k-points): 12 s on 16 vCPUs (AMD EPYC).", "Together these used 45 vCPU-minutes."]}}